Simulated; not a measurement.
{"formula": "K2LiAgF6", "space_group": "Fm-3m", "property": "altermagnetism and spin splitting", "method": {"name": "r²SCAN", "program": "dft", "known_error": "Its classing of a given order agreed with a second analysis for all 137 antiferromagnets in our tests, so it is as sure as the calculated order and structure."}, "notes": ["These values belong to the calculated collinear order, which may well not be the real one, and another order would have others.", "The remaining notes are on the crystal's structure and ground state.", "r²SCAN can choose the wrong magnetic order, or give one to a crystal that really has none."], "caution": "The crystal's structure or ground state is in some doubt; see the notes after the results.", "values": {"is_altermagnet": false, "largest_spin_moment_within_a_sphere_μB": 0.95}, "structure": {"cell": {"a": 8.163}, "sites": [["K", "8c", 0.25, 0.25, 0.25], ["Li", "4a", 0, 0, 0], ["Ag", "4b", 0.5, 0.5, 0.5], ["F", "24e", 0.2468, 0, 0]], "relaxed_in": "r²SCAN", "starting_structure": "a calculated one from the Alexandria database"}, "ground_state": {"method": "r²SCAN", "program": "dft", "energy_above_hull_meV_per_atom": 0, "magnetic_order": "antiferromagnetic"}, "notes_on_the_results": {"notes": ["In the calculated order, spins are opposed in 2/3 of the Ag–Ag pairs at 5.77 Å and in none at 8.16 Å. The real crystal's pattern can be another.", "It isn't an altermagnet, since a translation takes one spin's atoms to the other's, which makes the two spins' bands the same at every k-point. None of the orders that were searched is one.", "The remaining notes are on the crystal's structure and ground state.", "Without a U, the gap in r²SCAN of a compound with moments on an open d shell can be several times too narrow."]}}